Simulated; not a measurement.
{"formula": "SrCaCuF6", "space_group": "P-31c", "property": "relaxed structure and formation energy", "method": {"name": "r²SCAN", "program": "dft", "known_error": "On oxides and halides in our tests, it missed measured formation enthalpies by 0.07 eV per atom and volumes by 1% on average. Its competing phases and elements may have used any of our builds. Put on one zero, their energies agreed within 0.13 meV per atom in nine of ten, but about one magnetic run in fifty ended in another state."}, "notes": ["A learned potential took the relaxation's first steps, and DFT finished it. No distortion of lower symmetry was looked for, except any that an order of spins or orbitals brings, so the crystal may be unstable against one.", "The hull is built from a list of measured and predicted phases of these elements, in the same method. Most of those were relaxed by a learned potential and then loosely by DFT, which in a few left the potential's cell as it was.", "In our tests the cohesive energies of 22 transition metals missed by 0.4 eV per atom on average, and a compound carries its elements' errors in proportion.", "The formation energy is relative to fcc Sr (ferromagnetic in r²SCAN, unlike the real metal; the moments lower that metal by about 8 meV per Sr atom), fcc Ca, fcc Cu and F₂ molecules.", "Our list of phases has no other structure of this formula, so none was compared.", "r²SCAN can choose the wrong magnetic order, or give one to a crystal that really has none."], "caution": "Some of these results are doubtful; see the notes after them.", "structure": {"cell": {"a": 5.589, "c": 10.282}, "sites": [["Sr", "2b", 0, 0, 0], ["Ca", "2c", "1/3", "2/3", 0.25], ["Cu", "2d", "2/3", "1/3", 0.25], ["F", "12i", 0.0291, 0.367, 0.6397]], "relaxed_in": "r²SCAN", "before_relaxation": {"source": "a calculated one from the Alexandria database", "space_group": "P-31c", "cell": {"a": 5.649, "c": 10.374}, "sites": [["Sr", "2b", 0, 0, 0], ["Ca", "2c", "1/3", "2/3", 0.25], ["Cu", "2d", "2/3", "1/3", 0.25], ["F", "12i", 0.0277, 0.3663, 0.639]]}}, "values": {"formation_energy_eV_per_atom": -3.349, "energy_above_hull_meV_per_atom": 105, "cohesive_energy_eV_per_atom": 4.8, "band_gap_eV": 1.16, "gap_is_direct": false, "least_direct_gap_eV": 1.17, "density_g_per_cm3": 3.64, "volume_Å3_per_atom": 15.45, "magnetic_order": "ferromagnetic", "kind_of_order_is_decided_in_this_method": false, "net_moment_μB_per_formula_unit": 1.0, "dimensions_of_bonding": 3, "is_polar": false, "nearest_neighbours_Å": {"Cu–F": 2.03, "Ca–F": 2.25, "Sr–F": 2.44}, "neighbours": {"Sr": "6 F at 2.44 Å [SrF₆ octahedron]", "Ca": "6 F at 2.25 Å [CaF₆ octahedron, angles 77 to 97°]", "Cu": "6 F at 2.03 Å [CuF₆ octahedron]", "F": "1 Cu at 2.03 Å, 1 Ca at 2.25 Å and 1 Sr at 2.44 Å"}, "shortest_distances_of_other_pairs_Å": {"Ca–Cu": 3.23}, "lowest_mixture_of_other_formulas": [{"formula": "CaCuF4", "space_group": "I4/mcm", "share_of_atoms": 0.667, "formation_energy_eV_per_atom": -3.06, "structure_is_from": "the Materials Project"}, {"formula": "SrF2", "space_group": "Fm-3m", "share_of_atoms": 0.333, "formation_energy_eV_per_atom": -4.24, "structure_is_from": "the Materials Project"}], "energy_above_that_mixture_meV_per_atom": 105}, "notes_on_the_results": {"notes": ["The lowest orders that were compared lie within 1 meV per magnetic atom of each other, so in this method the crystal would order only below about 10 K, if at all, unless other pairs of spins couple more strongly.", "Through its 6 F, Sr shares corners with 6 Ca and 6 Cu. Through its 6 F, Ca shares edges with 3 Cu, and corners with 6 Sr. Through its 6 F, Cu shares edges with 3 Ca, and corners with 6 Sr.", "The magnetic order is undecided, since the lowest states are too close to rank with confidence.", "The gap depends on the order: in r²SCAN and on the same k-points, another state, with opposed spins and no net moment, has a gap that is 0.07 eV wider.", "A distortion to a lower symmetry strains the crystal by up to 2.9% and shifts atoms by up to 0.09 Å, which is averaged out in the structure that is given. Before that averaging, Cu has 6 F (2 at 1.90 and 4 at 2.10 Å).", "The band gap is indirect, from Γ to M. Both edges of the gap belong to the minority spin. The least direct gap within one spin lies at Γ.", "Without a U, the gap in r²SCAN of a compound with moments on an open d shell can be several times too narrow."]}, "run_times": {"relaxation_and_ground_state": ["The learned potential PET-MAD, first guess at the structure, which DFT may not use (18 atoms): 11 s on 4 vCPUs (AMD EPYC).", "r²SCAN single point, 2 runs (18 atoms, spin-polarised): 23 s (48 k-points) and 26 s (75 k-points, light settings) on 4 vCPUs (AMD EPYC).", "r²SCAN single point, 4 runs (spin-polarised): from 10 s (18 atoms, 144 k-points, light settings) to 32 s (18 atoms, 405 k-points) on 16 vCPUs (AMD EPYC), summing to 95 s.", "r²SCAN relaxation (18 atoms, 196 k-points, spin-polarised, 5 steps): 72 s on 16 vCPUs (AMD EPYC).", "r²SCAN single point (18 atoms, 144 k-points, light settings): 9 s on 4 vCPUs (AMD EPYC).", "r²SCAN single point, 16 runs (spin-polarised): from 10 s (18 atoms, 75 k-points, light settings) to 35 s (36 atoms, 84 k-points) on 16 vCPUs (AMD EPYC), summing to 5.0 min.", "r²SCAN relaxation, 2 runs (spin-polarised): 27 s (18 atoms, 75 k-points, 10 steps) and 65 s (36 atoms, 40 k-points, 8 steps) on 16 vCPUs (AMD EPYC).", "r²SCAN single point with band energies, 3 runs (18 atoms, 144 k-points, spin-polarised): from 18 s (bands at 28 k-points) to 24 s (bands at 15 k-points) on 16 vCPUs (AMD EPYC), summing to 66 s.", "Together these used 2.9 vCPU-hours."]}}